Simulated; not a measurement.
{"formula": "Ba2Sm2Fe4O11", "space_group": "Cmmm", "property": "dielectric response", "method": {"name": "r²SCAN+U (U = 2.5 eV on Fe) finite displacements for the vibrations and the Born charges, by forces and Berry phases, and HSE06 perturbation theory for the electronic permittivity, at 0 K, in its magnetic order", "program": "our DFT code", "known_error": "In our tests of this method on magnetic insulators in which HSE06 gave a value, most of them with a U, the electronic permittivity was typically 5% from the measured one (12 crystals, whose mean errors reached 10%), and the static one typically 7% (15, many measured at room temperature, whose mean errors reached 21%), but no tested crystal had 4f in the core."}, "notes": ["Perturbation theory here doesn't take r²SCAN with spin, so the electronic permittivity is HSE06's, on the same structure.", "The indices and the reflectance, at normal incidence, hold well below the gap and above the vibrations, and the polarisability is by Clausius and Mossotti's relation. A single permittivity is a mean over directions, and the single index and the reflectance follow from the mean electronic permittivity. The principal indices are listed lowest first, and the birefringence is their spread.", "Tensors have x along a and y in the plane of a and b, and a Born tensor is that of the atom at its site's listed position, with a row for each direction of the field. An element's sites are numbered in the structure's order.", "The listed frequencies are harmonic, at Γ and transverse, with each degenerate set given once. Stability away from Γ wasn't calculated.", "The remaining notes are on the crystal's structure and ground state.", "A measured crystal that otherwise matches it is reported with a distortion to a lower symmetry, which the calculated one lacks.", "Sm is calculated as trivalent, with its 4f electrons held in the core, so their moment and levels are left out. Its PAW file is pslibrary's, regenerated with an added f projector that was set by agreement with VASP.", "Sm's empty 4f level may really lie below the conduction band, and narrow the gap.", "In our tests on oxides, the gap in r²SCAN with a U missed measured ones by 0.5 eV on average, and was about as often too wide as too narrow.", "r²SCAN+U can choose the wrong magnetic order, or give one to a crystal that really has none."], "structure": {"cell": {"a": 7.964, "b": 15.509, "c": 3.887}, "sites": [["Ba", "4e", 0.25, 0.25, 0], ["Sm", "4g", 0.2711, 0, 0], ["Fe", "4j", 0, 0.1235, 0.5], ["Fe", "4j", 0, 0.3765, 0.5], ["O", "2c", 0.5, 0, 0.5], ["O", "4i", 0, 0.0905, 0], ["O", "4i", 0, 0.3831, 0], ["O", "4j", 0, 0.2469, 0.5], ["O", "8q", 0.2413, 0.1037, 0.5]], "relaxed_in": "r²SCAN+U (U = 2.5 eV on Fe)", "starting_structure": "a measured one from the Crystallography Open Database"}, "values": {"static_permittivity": 32.5, "electronic_permittivity": 5.11, "ionic_permittivity": 27.4, "refractive_index": 2.26, "principal_refractive_indices": [2.234, 2.264, 2.284], "birefringence": 0.05, "reflectance_below_the_gap": 0.149, "electronic_polarisability_Å3_per_formula_unit": 33.1, "static_permittivity_tensor": [[37.5, 0, 0], [0, 27.0, 0], [0, 0, 33.0]], "electronic_permittivity_tensor": [[5.12, 0, 0], [0, 4.99, 0], [0, 0, 5.22]], "born_charges_e": [{"site": "Ba", "mean": 2.79, "tensor": [[2.87, -0.09, 0], [-0.14, 2.71, 0], [0, 0, 2.79]]}, {"site": "Sm", "mean": 4.11, "tensor": [[3.97, 0, 0], [0, 4.26, 0], [0, 0, 4.1]]}, {"site": "Fe1", "mean": 3.4, "tensor": [[4.04, 0, 0], [0, 2.34, 0], [0, 0, 3.81]]}, {"site": "Fe2", "mean": 4.09, "tensor": [[3.9, 0, 0], [0, 4.14, 0], [0, 0, 4.21]]}, {"site": "O1", "mean": -2.74, "tensor": [[-2.29, 0, 0], [0, -3.55, 0], [0, 0, -2.38]]}, {"site": "O2", "mean": -2.53, "tensor": [[-2.34, 0, 0], [0, -1.87, 0], [0, 0, -3.38]]}, {"site": "O3", "mean": -2.74, "tensor": [[-2.26, 0, 0], [0, -2.26, 0], [0, 0, -3.71]]}, {"site": "O4", "mean": -2.46, "tensor": [[-2.01, 0, 0], [0, -3.43, 0], [0, 0, -1.93]]}, {"site": "O5", "mean": -2.64, "tensor": [[-3.51, 0.11, 0], [0.48, -2.06, 0], [0, 0, -2.35]]}], "infrared_active_frequencies_cm-1": [75, 81, 90, 108, 129, 134, 138, 160, 169, 172, 183, 216, 229, 238, 270, 275, 291, 295, 302, 325, 363, 437, 494, 539, 589, 623, 630, 742], "permittivity_that_each_adds": [0.7, 1.16, 0.28, 3.19, 0.95, 4.34, 5.3, 0.01, 0.02, 0.17, 0.82, 2.66, 0.46, 0.02, 0.27, 1.64, 1.27, 0.91, 1.98, 0.0, 0.23, 0.05, 0.15, 0.23, 0.24, 0.08, 0.23, 0.04], "other_optical_frequencies_cm-1": [84, 87, 96, 123, 130, 150, 182, 195, 204, 216, 277, 280, 287, 302, 305, 314, 332, 343, 356, 439, 446, 484, 538, 555, 620, 655], "highest_polar_longitudinal_frequency_cm-1": 762}, "ground_state": {"method": "r²SCAN+U", "program": "our DFT code", "energy_above_hull_meV_per_atom": 19, "magnetic_order_without_4f_moments": "antiferromagnetic"}, "notes_on_the_results": {"notes": ["Of the 27.4 that the ions add to the mean permittivity, 5.30 comes from the vibration at 138 cm⁻¹ (kinetic energy 41% O, 33% Ba and 18% Fe), 4.34 from that at 134 cm⁻¹ (41% O, 34% Ba and 20% Fe) and 3.19 from that at 108 cm⁻¹ (61% Ba, 28% O and 11% Fe). The lowest vibration that adds 0.1 or more is at 75 cm⁻¹ (80% Ba and 14% Sm), and adds 0.70. The polar vibrations' mean frequency, weighted by what each adds and taken over inverse squares, is 142 cm⁻¹.", "The lowest optical vibration's kinetic energy is 80% Ba and 14% Sm, and the highest one's 96% O.", "The structure's symmetry forbids piezoelectricity.", "For comparison, the crystal was relaxed again and calculated wholly in PBEsol, with a U of 3.5 eV on Fe. Its volume there is 1.8% smaller. Its gap on the k-mesh is then 1.79 eV. That gives a mean electronic permittivity of 6.79 and a static one of 37.8, with the lowest vibration at 68 cm⁻¹. That relaxation, and any run in PBEsol with phonons or Berry phases, count in this record's times, but not in its values.", "The remaining notes are on the crystal's structure and ground state.", "The crystal's relaxation began in space group Pmna with 38 atoms in the primitive cell, and ended within 0.03 Å of the higher symmetry of space group Cmmm."]}, "run_times": {"this_property": ["Our DFT code, r²SCAN+U finite-difference Γ-point phonons with their ground state (38 atoms, 32 k-points, spin-polarised): 74 min on 16 vCPUs (Intel Xeon).", "Our DFT code, r²SCAN+U single point with Berry-phase polarisation, 27 runs (38 atoms, 4×4×4 k-mesh, spin-polarised): 22 s to 2.6 min each on 16 vCPUs, summing to 38 min.", "Our DFT code, HSE06 single point (38 atoms, 16 k-points, spin-polarised): 13 min on 16 vCPUs (Intel Xeon).", "Our DFT code, HSE06 DFPT permittivity and Born charges with their ground state (38 atoms, 16 k-points, spin-polarised): 47 min on 32 vCPUs (Intel Xeon).", "Our DFT code, PBEsol+U single point, 3 runs (spin-polarised): from 14 s (38 atoms, 75 k-points) to 2.3 min (76 atoms, 48 k-points) on 16 vCPUs, summing to 3.5 min.", "Our DFT code, PBEsol+U relaxation (76 atoms, 12 k-points, spin-polarised, 8 steps): 6.2 min on 16 vCPUs (Intel Xeon).", "Our DFT code, PBEsol+U single point with band energies, 3 runs (38 atoms, 75 k-points, spin-polarised): from 59 s (bands at 32 k-points) to 1.7 min (bands at 35 k-points) on 16 vCPUs (Intel Xeon), summing to 3.7 min.", "Our DFT code, PBEsol+U DFPT Γ-point phonons, permittivity and Born charges with their ground state (38 atoms, 32 k-points, 240-point k-mesh for the field's response in a reduced basis, spin-polarised): 55 min on 32 vCPUs (Intel Xeon).", "Together these used 91 vCPU-hours."]}}